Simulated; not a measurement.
{"formula": "LaHfSn3", "space_group": "P6_3/mmc", "property": "relaxed structure and formation energy", "method": {"name": "r²SCAN", "program": "dft", "known_error": "On alloys and other crystals with few anions or none in our tests, it missed measured formation enthalpies by 0.05 eV per atom and volumes by 1.5% on average. Its competing phases and elements may have used any of our builds. Put on one zero, their energies agreed within 0.13 meV per atom in nine of ten, but about one magnetic run in fifty ended in another state."}, "notes": ["A learned potential took the relaxation's first steps, and DFT finished it. No distortion of lower symmetry was looked for, except any that an order of spins or orbitals brings, so the crystal may be unstable against one.", "The values with spin–orbit coupling rest on a further run, with no atom moved. All the others leave it out.", "The hull is built from a list of measured and predicted phases of these elements, in the same method. Most of those were relaxed by a learned potential and then loosely by DFT, which in a few left the potential's cell as it was.", "In our tests the cohesive energies of 22 transition metals missed by 0.4 eV per atom on average, and a compound carries its elements' errors in proportion.", "The states at the Fermi level are averaged over about 0.1 eV.", "The formation energy is relative to double hcp La, hcp Hf and grey Sn.", "Our list of phases has no other structure of this formula, so none was compared.", "r²SCAN puts grey tin, the reference for Sn, about 0.1 eV per atom too far below white tin, the metal (against the real difference in Mehl et al., arXiv:2010.07168). So a metal's formation energy can be about 0.1 eV too high for each Sn atom, as our fit to measured intermetallics also finds, with a wide scatter. That changes its energy above the hull only where elemental Sn is a competing phase."], "structure": {"cell": {"a": 7.035, "c": 6.356}, "sites": [["La", "2c", "1/3", "2/3", 0.25], ["Hf", "2a", 0, 0, 0], ["Sn", "6h", 0.8037, 0.6074, 0.25]], "relaxed_in": "r²SCAN", "before_relaxation": {"source": "a calculated one from the Alexandria database", "space_group": "P6_3/mmc", "cell": {"a": 7.079, "c": 6.329}, "sites": [["La", "2c", "1/3", "2/3", 0.25], ["Hf", "2a", 0, 0, 0], ["Sn", "6h", 0.8039, 0.6078, 0.25]]}}, "values": {"formation_energy_eV_per_atom": -0.565, "energy_above_hull_meV_per_atom": 33, "cohesive_energy_eV_per_atom": 4.58, "band_gap_eV": 0.0, "states_at_fermi_level_per_eV_per_atom": 0.25, "unenhanced_sommerfeld_coefficient_mJ_per_K2_per_mol_of_atoms": 0.58, "density_g_per_cm3": 8.21, "volume_Å3_per_atom": 27.24, "magnetic_order": "none", "formation_energy_with_spin_orbit_eV_per_atom": -0.569, "band_gap_with_spin_orbit_eV": 0.0, "states_at_fermi_level_with_spin_orbit_per_eV_per_atom": 0.25, "dimensions_of_bonding": 3, "is_polar": false, "nearest_neighbours_Å": {"Hf–Sn": 2.87, "La–Sn": 3.54}, "neighbours": {"La": "12 Sn (6 at 3.54 and 6 at 3.59 Å) [distorted anticuboctahedron]", "Hf": "6 Sn at 2.87 Å and 2 Hf at 3.18 Å", "Sn": "2 Hf at 2.87 Å, 2 Sn at 2.89 Å and 4 La (2 at 3.54 and 2 at 3.59 Å)"}, "lowest_mixture_of_other_formulas": [{"formula": "La2Sn5", "space_group": "Cmmm", "share_of_atoms": 0.448, "formation_energy_eV_per_atom": -0.641, "structure_is_from": "the Materials Project"}, {"formula": "Hf5Sn4", "space_group": "P6_3/mcm", "share_of_atoms": 0.36, "formation_energy_eV_per_atom": -0.436, "structure_is_from": "the Materials Project"}, {"formula": "La3Sn5", "space_group": "Fdd2", "share_of_atoms": 0.192, "formation_energy_eV_per_atom": -0.801, "structure_is_by_analogy": true}], "energy_above_that_mixture_meV_per_atom": 33}, "notes_on_the_results": {"notes": ["No lower state came from starting with parallel spins.", "Its electrons could fill whole bands, but these overlap the next by at least 1.24 eV."]}, "run_times": {"relaxation_and_ground_state": ["The learned potential PET-MAD, first guess at the structure, which DFT may not use (10 atoms): 8 s on 4 vCPUs (AMD EPYC).", "r²SCAN single point, 5 runs (10 atoms): from 7 s (150 k-points, light settings) to 25 s (392 k-points) on 4 vCPUs, summing to 70 s.", "r²SCAN relaxation (10 atoms, 162 k-points, 5 steps): 36 s on 4 vCPUs (Intel Xeon).", "r²SCAN single point with band energies (10 atoms, 6×6×6 k-mesh, bands at 102 k-points): 8 s on 16 vCPUs (AMD EPYC).", "r²SCAN single point with density of states (10 atoms, 80 k-points, 640-point k-mesh for the density of states): 30 s on 4 vCPUs (Intel Xeon).", "r²SCAN+SOC single point with density of states (10 atoms, 80 k-points, 640-point k-mesh for the density of states): 27 s on 16 vCPUs (Intel Xeon).", "Together these used 19 vCPU-minutes."]}}